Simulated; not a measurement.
{"formula": "Gd2Ti2O7", "space_group": "Fd-3m", "property": "magnetic ground state among collinear orders", "method": {"name": "r²SCAN", "program": "dft", "known_error": "On compounds whose moments are Gd's in our tests, it told rightly whether a magnet has a net moment or is an antiferromagnet in 74 of 88, and gave a net moment to 14 of the 68 antiferromagnets."}, "notes": ["The moments are spins alone, and a site's is that within a sphere whose radius is about 0.4 of its atom's shortest bond.", "In a wide-gap oxide of Ti, V, Nb, Ta, Mo or W, the gap in r²SCAN is typically 0 to 15% below the measured edge of absorption, by our tests."], "caution": "Some of these results are doubtful; see the notes after them.", "structure": {"origin_choice": 2, "cell": {"a": 10.178}, "sites": [["Gd", "16c", 0, 0, 0], ["Ti", "16d", 0.5, 0.5, 0.5], ["O", "8a", 0.125, 0.125, 0.125], ["O", "48f", 0.4225, 0.125, 0.125]], "relaxed_in": "r²SCAN", "starting_structure": "a calculated one from the Materials Project"}, "values": {"magnetic_order": "antiferromagnetic", "kind_of_order_is_decided_in_this_method": true, "net_moment_μB_per_formula_unit": 0.0, "site_moments_μB": {"Gd": [6.82, -6.82]}, "list_of_orders": [{"order": "spins opposed in 2/3 of the Gd–Gd pairs at 3.60 Å and 1/3 at 6.23 Å", "energy_meV_per_magnetic_atom": -3.1}, {"order": "the ground state's order (spins opposed in 2/3 of the Gd–Gd pairs at 3.60 Å and 2/3 at 6.23 Å)", "energy_meV_per_magnetic_atom": -3.0}, {"order": "spins opposed in half of the Gd–Gd pairs at 3.60 Å and half at 6.23 Å", "energy_meV_per_magnetic_atom": -2.3}, {"order": "spins opposed in 1/3 of the Gd–Gd pairs at 3.60 Å and 2/3 at 6.23 Å", "energy_meV_per_magnetic_atom": -1.6}, {"order": "parallel spins", "energy_meV_per_magnetic_atom": 0}]}, "measured": ["The measured magnetic order is antiferromagnetic, k = (1/2, 1/2, 1/2), partly ordered, at 0.07 K, by neutron diffraction, on a single crystal (Paddison et al., arXiv:1506.05045, 2015).", "The measured ordered moment of its Gd atoms is 6.7 ± 0.1 μB, the largest, on the ordered three quarters of sites, at 0.03 K, by neutron diffraction, on a powder (Paddison et al., arXiv:1506.05045, 2015).", "A real order can be non-collinear, or repeat over a longer distance than any of the few arrangements that are calculated.", "An ordered moment that is measured by neutrons includes the orbital part, and in an antiferromagnet is lowered by zero-point fluctuations of the spins, while a calculated one is the spin within a sphere."], "ground_state": {"method": "r²SCAN", "program": "dft", "energy_above_hull_meV_per_atom": 0}, "notes_on_the_results": {"notes": ["By their coarse meshes of k-points, the list's energies can be several meV off.", "Learned potentials relaxed some other structures of this formula and put them higher, and DFT didn't calculate them, so one may still be lower.", "Spins are opposed in 2/3 of the Gd–Gd pairs at 3.60 Å. The spins form alternating (100) layers, 2.5 Å apart.", "This is the lowest state found from five collinear starts. The list's distances and energies, per Gd, are from rougher runs with fewer k-points, on the structure relaxed from parallel spins. With the full k-points, and relaxed only where that promised a gain, this state lies 3.0 meV per Gd below parallel spins. The order that is lowest in the list has no final run to set against this one, so the pattern of the opposed spins is in doubt."]}}